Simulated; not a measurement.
{"formula": "CaZnOS", "space_group": "P6_3mc", "property": "formation and cohesive energy", "units": {"formation energy": "eV per atom", "cohesive energy": "eV per atom"}, "notes": ["These energies are for 0 K, without zero-point motion, and without spin–orbit coupling unless their method names it.", "The starting structure is a calculated one from the Materials Project, with 8 atoms in the primitive cell.", "A method without structure_from relaxed the crystal itself. Its time sums all of its runs on this crystal, with any search of magnetic orders. A method with structure_from starts from that ground state, whose runs its time leaves out, and so does one with relaxed_again_from, which then relaxes the crystal by its own method. Runs on elements and free atoms, which many crystals share, are mostly left out too. Machines differ, so like runs' times can differ severalfold. K-points are counted before symmetry."], "calculated": {"the local density approximation": [{"method": "LDA", "program": "our DFT code", "notes": ["Its PAW files were made for PBE, and in tests two programs' LDA formation energies typically differed by 0.01 eV per atom, and by 0.02 in oxides."], "values": {"formation energy": -2.067}, "vCPU_hours": 0.047, "longest_run": "Our DFT code, LDA relaxation (8 atoms, 72 k-points, 6 steps): 14 s on 4 vCPUs (Intel Xeon)"}], "GGAs": [{"method": "BLYP", "program": "our DFT code", "values": {"formation energy": -1.991}, "vCPU_hours": 0.048, "longest_run": "Our DFT code, BLYP relaxation (8 atoms, 72 k-points, 6 steps): 16 s on 4 vCPUs (Intel Xeon)"}, {"method": "PBE", "program": "VASP 6.6.1", "values": {"formation energy": -1.876}}, {"method": "PBE", "program": "our DFT code", "values": {"formation energy": -1.876}, "vCPU_hours": 0.039, "longest_run": "Our DFT code, PBE single point (8 atoms, 72 k-points, spin-polarised): 8 s on 4 vCPUs (Intel Xeon)"}, {"method": "PBEsol", "program": "our DFT code", "values": {"formation energy": -1.92}, "vCPU_hours": 0.048, "longest_run": "Our DFT code, PBEsol relaxation (8 atoms, 72 k-points, 6 steps): 13 s on 4 vCPUs (Intel Xeon)"}, {"method": "PBEsol", "program": "VASP 6.6.1", "values": {"formation energy": -1.923}}, {"method": "revPBE", "program": "our DFT code", "values": {"formation energy": -1.784}, "vCPU_hours": 0.049, "longest_run": "Our DFT code, revPBE single point (8 atoms, 72 k-points, spin-polarised): 11 s on 4 vCPUs (Intel Xeon)"}, {"method": "RPBE", "program": "our DFT code", "values": {"formation energy": -1.775}, "vCPU_hours": 0.054, "longest_run": "Our DFT code, RPBE relaxation (8 atoms, 72 k-points, 7 steps): 16 s on 4 vCPUs (Intel Xeon)"}], "GGAs with dispersion forces": [{"method": "BEEF-vdW", "program": "VASP 6.6.1", "values": {"formation energy": -1.933}}, {"method": "optB86b-vdW", "program": "VASP 6.6.1", "values": {"formation energy": -2.006}}, {"method": "optB88-vdW", "program": "VASP 6.6.1", "values": {"formation energy": -2.075}}, {"method": "PBE+D3", "program": "our DFT code", "values": {"formation energy": -1.943}, "vCPU_hours": 0.047, "longest_run": "Our DFT code, PBE+D3 relaxation (8 atoms, 72 k-points, 6 steps): 14 s on 4 vCPUs (Intel Xeon)"}, {"method": "rev-vdW-DF2", "program": "VASP 6.6.1", "values": {"formation energy": -2.001}}, {"method": "revPBE+D3", "program": "our DFT code", "values": {"formation energy": -1.92}, "vCPU_hours": 0.043, "longest_run": "Our DFT code, revPBE+D3 single point (8 atoms, 72 k-points, spin-polarised): 11 s on 4 vCPUs (Intel Xeon)"}, {"method": "rVV10", "program": "VASP 6.6.1", "values": {"formation energy": -2.01}}, {"method": "vdW-DF-cx", "program": "VASP 6.6.1", "values": {"formation energy": -1.969}}, {"method": "vdW-DF2", "program": "VASP 6.6.1", "values": {"formation energy": -2.115}}, {"method": "vdW-DF3-opt2", "program": "VASP 6.6.1", "values": {"formation energy": -2.017}}], "meta-GGAs": [{"method": "LAK", "program": "VASP 6.6.1", "values": {"formation energy": -2.132}}, {"method": "MS2", "program": "VASP 6.6.1", "values": {"formation energy": -1.92}}, {"method": "revTPSS", "program": "VASP 6.6.1", "notes": ["In our tests this functional took one or more elements, which it isn't run on, to energies that seem too low by over 0.1 eV per atom. A compound could do the same."], "values": {"formation energy": -1.867}}, {"method": "r²SCAN", "program": "our DFT code", "values": {"formation energy": -2.095, "cohesive energy": 4.43}, "vCPU_hours": 0.047, "longest_run": "Our DFT code, r²SCAN single point with band energies (8 atoms, 72 k-points, bands at 63 k-points): 11 s on 4 vCPUs (AMD EPYC)"}, {"method": "r²SCAN", "program": "VASP 6.6.1", "values": {"formation energy": -2.099, "cohesive energy": 4.42}}, {"method": "r²SCAN", "program": "ABINIT 10.8.3", "notes": ["With this program's PAW files, the formation energies of some oxides, nitrides and fluorides lay 0.04 to 0.07 eV per atom from another program's in tests."], "values": {"formation energy": -2.096}}, {"method": "r²SCAN+D3", "program": "our DFT code", "values": {"formation energy": -2.124}, "vCPU_hours": 0.058, "longest_run": "Our DFT code, r²SCAN+D3 relaxation (8 atoms, 72 k-points, 6 steps): 15 s on 4 vCPUs (Intel Xeon)"}, {"method": "r²SCAN+D4", "program": "our DFT code", "values": {"formation energy": -2.113}, "vCPU_hours": 0.06, "longest_run": "Our DFT code, r²SCAN+D4 relaxation (8 atoms, 72 k-points, 6 steps): 18 s on 4 vCPUs (Intel Xeon)"}, {"method": "r²SCAN+rVV10", "program": "our DFT code", "values": {"formation energy": -2.118, "cohesive energy": 4.57}, "vCPU_hours": 0.068, "longest_run": "Our DFT code, r²SCAN+rVV10 relaxation (8 atoms, 72 k-points, 6 steps): 26 s on 4 vCPUs (AMD EPYC 7R43)"}, {"method": "SCAN", "program": "VASP 6.6.1", "values": {"formation energy": -2.091}}], "hybrid functionals": [{"method": "B3LYP", "program": "our DFT code", "values": {"formation energy": -2.119}, "vCPU_hours": 0.17, "longest_run": "Our DFT code, B3LYP relaxation (8 atoms, 32 k-points, 6 steps): 17 s on 16 vCPUs (AMD EPYC)"}, {"method": "HSE06", "program": "our DFT code", "values": {"formation energy": -1.983}, "vCPU_hours": 0.19, "longest_run": "Our DFT code, HSE06 relaxation (8 atoms, 32 k-points, 5 steps): 22 s on 16 vCPUs (AMD EPYC)"}, {"method": "HSE06", "program": "VASP 6.6.1", "values": {"formation energy": -1.977}}, {"method": "HSE06+D3", "program": "our DFT code", "values": {"formation energy": -2.062}, "vCPU_hours": 0.19, "longest_run": "Our DFT code, r²SCAN+rVV10 relaxation (8 atoms, 72 k-points, 6 steps): 26 s on 4 vCPUs (AMD EPYC 7R43)"}, {"method": "HSEsol", "program": "our DFT code", "values": {"formation energy": -2.031}, "vCPU_hours": 0.28, "longest_run": "Our DFT code, HSEsol relaxation (8 atoms, 32 k-points, 5 steps): 33 s on 16 vCPUs (AMD EPYC)"}, {"method": "PBE0", "program": "our DFT code", "values": {"formation energy": -2.0}, "vCPU_hours": 0.17, "longest_run": "Our DFT code, PBE0 relaxation (8 atoms, 32 k-points, 5 steps): 17 s on 16 vCPUs (AMD EPYC)"}, {"method": "r²SCAN0", "program": "our DFT code", "values": {"formation energy": -2.148}, "vCPU_hours": 0.16, "longest_run": "Our DFT code, r²SCAN single point (8 atoms, 400 k-points): 15 s on 4 vCPUs (Intel Xeon)"}, {"method": "r²SCANh", "program": "our DFT code", "values": {"formation energy": -2.118}, "vCPU_hours": 0.14, "longest_run": "Our DFT code, r²SCAN single point with band energies (8 atoms, 72 k-points, bands at 63 k-points): 14 s on 4 vCPUs (Intel Xeon)"}]}, "without_a_value": [{"methods": ["AM05 in VASP"], "why": "It ran, and gave no value of this that we count. Its report says: Elemental O couldn't be calculated in AM05, so there is no formation energy."}, {"methods": ["r²SCAN-L in VASP"], "why": "Our set-up doesn't run it."}, {"methods": ["OFR2 in VASP"], "why": "Our set-up doesn't run it."}]}